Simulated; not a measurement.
{"title": "Selective deposition: the packing of a layer of SiMe₃(NMe₂) [(dimethylamino)trimethylsilane] on bare β-Mo₂N(001)", "series": [{"series": "Selective deposition: a layer of SiMe₃(NMe₂) [(dimethylamino)trimethylsilane] on each surface", "what_changes": "the surface"}, {"series": "Selective deposition: a layer of each inhibitor on bare β-Mo₂N(001)", "what_changes": "the inhibitor"}], "layer": "a layer of SiC₅H₁₄N from SiMe₃(NMe₂), held by C–Mo and N–Mo bonds", "equation": "SiMe₃(NMe₂) → SiC₅H₁₄N* + ½ H₂", "notation": "A star marks what is bound to the surface.", "method": {"slab": "The slab was cut from the bulk crystal, with 4 atomic layers. The lowest 2 are held at the bulk's places. The best arrangements from annealing with the learned potential PET-MAD-S were at most 0.01 eV lower in DFT. For this record DFT relaxed all but the 48 held atoms of the slab's 96 (Mo₆₄N₃₂), in a periodic cell of 12.01 by 12.01 Å at 90° (1.44 nm²) that is 25 Å high.", "dft": "Plane-wave PAW DFT, with a cutoff of 510 eV (around which the plane waves fade out), a 2×2 mesh of k-points shifted from Γ by 0.5 and 0.5 of a step, Gaussian smearing of 0.2 eV and a dipole correction. Each gas is one molecule in a box, at the same cutoff. Structures were converged on r²SCAN+rVV10's own forces, nearly always to 0.04 eV/Å, and to 0.1 unless a doubt says otherwise, by our optimiser, in which a learned potential only chooses the next point. Each energy is then a single point with a search for lower electronic states, magnetic ones included. The values in optB88-vdW, rev-vdW-DF2 and RPBE are such single points on r²SCAN+rVV10's structures, and not those methods' own minima or saddles. RPBE has no dispersion term, so can put a state that dispersion binds, as it does a large adsorbed molecule, far too high.", "form": "Its form is the product of a first reaction on the clean face: scission of one of its C–H bonds on the face's metal atoms. Our rule on r²SCAN+rVV10's rates picked it as the likeliest to last, of the forms that were calculated. The hydrogen that it leaves on the face is taken to go as H₂, with no barrier calculated. The fragment may well go on to lose more, which this layer leaves out.", "search": "Molecules were added one at a time, from 309 starts in all, which the potential PET-MAD (PET-MAD-S 1.6, learned from r²SCAN without spin), with D3(BJ) added, relaxed and ranked. The molecules could change their sites, and evenly spaced starts were tried too. The best were also annealed from 450 K with a second learned potential. At each listed coverage DFT took a few steps from the best few of each search, and relaxed the lowest. A lower packing may exist."}, "known_errors": ["This method's transition states missed our check against measurements: r²SCAN+rVV10 put 18 of 19, mostly of small molecules on silicon and metals, lower against the gas than experiments do, and was off by 0.38 eV on average (76% of their mean size, or 3.7 decades in a rate at 250 °C), and rev-vdW-DF2 by 0.30 eV (59%). A second check judged r²SCAN+rVV10's mean errors by pass marks that we fixed beforehand. Its measurements are mostly of small molecules, and its desorptions mostly of weakly bound ones, near 200 K. The 55 free-energy barriers to desorption from metals were 22% off, mostly too high, which passes, but is no better than guessing one value for all (rev-vdW-DF2 was 30% off, mostly too low, and misses). Without Au and Ag r²SCAN+rVV10's error is 32%, which would miss. The 31 on bare oxides and graphite were 18% off, which passes (rev-vdW-DF2 was 29% off, and misses). The 20 prefactors of desorption were 1.5 decades off, mostly too high, which only just passes, but is no better than guessing one value for all. The 16 free-energy barriers to a first reaction on metals were 26% off, mostly too low, which misses (rev-vdW-DF2 was 26% off, mostly too low, and misses). The 14 free-energy barriers to a layer's decomposition on metals were 51% off, mostly too high, which misses, and is no better than guessing one value for all (rev-vdW-DF2 was 50% off, and misses). The worst was four times too high, in a perfect layer that left its fragments no free site, and 3 more layers gave no value. The 10 chances that a precursor reacts at a collision were 4.2 decades off, too high in 8, which misses, and is no better than guessing one value for all (rev-vdW-DF2 was 4.0 decades off, too high in 8, and misses). About half of those references are our estimates from the dose that saturates a face, whereas the calculation is for its best site. The 12 chances that H₂ or CH₄ reacts at a collision with a metal were 1.6 decades off, too high in 12, which passes (rev-vdW-DF2 was 1.0 decades off, too high in 10, and passes). The 43 full layers' densities were 27% off, which misses. On metals the outcome was right for 42 of 43 molecules that react on heating, and 18 of 27 that leave whole, which misses. Another 5 of its slowest cases hadn't ended. No rate was checked for a precursor of Mo, Ru or Hf, on a native oxide, or for any precursor on a layer.", "Of 30 random early layers that were searched again, twice as hard and from another seed, 28 (nine on conductors) were compared in r²SCAN+rVV10, as the other two had since been given another form. The full layer's count changed in 10 (36%), by one molecule in seven and by two in three, so its density is rough. At the same coverage the mean energy of adding moved by 0.05 eV on average (4% of its mean size), either way. The first molecule's moved by over 0.1 eV in five, and by 0.69 eV (32%) at most.", "In r²SCAN+rVV10 this slab is slightly lower with weak magnetic moments, which may be an artefact of the functional.", "Every molecule takes one form, that of the first on the clean face, and counts only if it lies about as close to the face as that. Later reactions, such as further bonds to the face or cross-links, are left out, as are the barriers to adding each molecule. The cell holds a whole number of molecules, so the density comes in steps of 0.69 per nm². A real layer has disorder and gaps that so small a cell can't show.", "Energies are electronic ones, extrapolated to no smearing, with no zero-point, thermal or entropy terms and no spin–orbit coupling. They hold for this slab and coverage, and the slab's size wasn't varied for this case.", "These are calculated steps on ideal slabs, and no forecast of whether or where a film grows, even where the methods agree. A rule that we built on such steps called 22 of 50 published cases of selective deposition rightly (44%), where always saying “no selectivity” gets 25.", "The Mo₂N(001) slab isn't in its lowest form. The values here count from the slab as it was prepared, unless they say otherwise."], "coverages": {"about": "An energy of adding is the equation's, for each molecule that was added since the row before, and is negative where that is favourable. Heights are those of each molecule's top atom above the clean face's four highest heavy atoms. The hidden share and the widest opening (a circle's diameter) are of the molecules' van der Waals spheres, seen from straight above. The spacing is the mean distance to the nearest molecule's foot. Charges are Bader's, for each molecule's largest fragment. All but the energies are r²SCAN+rVV10's.", "in_order": [{"molecules": 0, "per_nm2": 0.0, "dipole_e_Å": 0.28, "cell's_moment_muB": 2.5, "work_function_eV": 3.77}, {"molecules": 1, "per_nm2": 0.7, "energy_of_adding_eV": {"r²SCAN+rVV10": -1.63, "rev-vdW-DF2": -1.35, "optB88-vdW": -1.44, "RPBE": 0.54}, "bonds_to_the_face": {"C–Mo": {"for_each_molecule": 1.0, "mean_Å": 2.23}, "N–Mo": {"for_each_molecule": 1.0, "mean_Å": 2.33}}, "heights_Å": [5.1], "spacing_Å": 12.0, "hidden_share": 0.3, "widest_opening_Å": 9.2, "charge_e": -0.5, "dipole_e_Å": 0.7, "cell's_moment_muB": 3.2, "work_function_eV": 3.24}, {"molecules": 2, "per_nm2": 1.4, "is": "the full layer", "bonds_to_the_face": {"C–Mo": {"for_each_molecule": 1.0, "mean_Å": 2.24}, "N–Mo": {"for_each_molecule": 1.0, "mean_Å": 2.36}}, "heights_Å": [5.1, 5.1], "spacing_Å": 6.7, "hidden_share": 0.59, "widest_opening_Å": 4.3, "charge_e": -0.53, "dipole_e_Å": 0.97, "cell's_moment_muB": 3.5, "work_function_eV": 2.9}, {"molecules": 3, "per_nm2": 2.1, "is": "one more than the full layer", "bonds_to_the_face": {"C–Mo": {"for_each_molecule": 1.0, "mean_Å": 2.25}, "N–Mo": {"for_each_molecule": 1.0, "mean_Å": 2.4}}, "heights_Å": [4.9, 5.1, 5.1], "spacing_Å": 6.1, "hidden_share": 0.82, "widest_opening_Å": 4.2, "charge_e": -0.55, "dipole_e_Å": 1.15, "cell's_moment_muB": 3.7, "work_function_eV": 2.67}]}, "full_layer": {"criterion": "By our own criterion the layer is full once further molecules would each gain over 1.1 eV less than the first, on average. That is, roughly and within bounds of our own, how much more weakly a molecule could bind and still be taken up and stay at 200 °C.", "molecules": 2, "per_nm2": 1.4, "count_by_each_method_among_the_listed_coverages": {"r²SCAN+rVV10": 2, "rev-vdW-DF2": 2, "optB88-vdW": 2, "RPBE": 2}}, "values": [{"quantity": "the energy of adding the first molecule", "eV": {"r²SCAN+rVV10": -1.63, "rev-vdW-DF2": -1.35, "optB88-vdW": -1.44, "RPBE": 0.54}, "agreement": "The slab's 3 methods with dispersion agree on the sign, and span 0.28 eV, or 17% of r²SCAN+rVV10's value. RPBE, without dispersion, has the opposite sign to r²SCAN+rVV10."}, {"quantity": "the mean energy of adding a molecule, up to the full layer", "eV": {"r²SCAN+rVV10": -1.62, "rev-vdW-DF2": -1.33, "optB88-vdW": -1.43, "RPBE": 0.72}, "agreement": "The slab's 3 methods with dispersion agree on the sign, and span 0.29 eV, or 18% of r²SCAN+rVV10's value. RPBE, without dispersion, has the opposite sign to r²SCAN+rVV10."}], "notes": ["On a 3×3 mesh of k-points, r²SCAN+rVV10 moves the first molecule's energy by -0.01 eV (1%).", "On a 3×3 mesh of k-points, r²SCAN+rVV10 moves the full layer's mean energy by -0.01 eV (0%).", "In optB88-vdW the atoms' moments differ much from r²SCAN+rVV10's in the clean slab, the cell with 1 molecule, the cell with 2 molecules, the cell with 3 molecules and the layer with a hole.", "In rev-vdW-DF2 the atoms' moments differ much from r²SCAN+rVV10's in the clean slab, the cell with 1 molecule, the cell with 2 molecules, the cell with 3 molecules and the layer with a hole.", "In RPBE the atoms' moments differ much from r²SCAN+rVV10's in the clean slab, the cell with 1 molecule, the cell with 2 molecules, the cell with 3 molecules and the layer with a hole."], "structure": {"about": "The full layer as r²SCAN+rVV10 relaxed it, in Å, without the hydrogens on carbon. The vacuum lies along +z.", "cell_in_the_plane": [[12.01, 0.0], [0.0, 12.01]], "molecules": ["Si 9.31 5.26 15.11; C 7.74 4.75 14.30; C 9.24 4.93 16.96; C 9.82 7.07 14.95; C 11.99 4.68 14.98; N 10.68 4.25 14.45; C 10.48 2.84 14.85", "Si 3.34 0.76 15.11; C 1.72 1.24 14.38; C 3.83 -1.05 14.93; C 3.37 1.10 16.97; C 4.48 3.18 14.76; N 4.67 1.77 14.39; C 6.00 1.36 14.89"], "atoms_of_the_face_that_they_are_bonded_to": "Mo 4.54 1.54 12.02; Mo 7.56 4.56 12.07; Mo 1.51 1.42 12.17; Mo 10.59 4.46 12.13"}, "run_times": ["search for a layer's packing with the learned potential PET-MAD and D3(BJ), 5 runs (117 to 201 atoms): 253 to 791 s each on 32 vCPUs (Intel Xeon).", "r²SCAN+rVV10 relaxation, with the learned potential PET-MAD choosing the steps, 7 runs (96 to 201 atoms): 153 to 1,673 s each on 16 vCPUs (AMD EPYC, Intel Xeon).", "r²SCAN+rVV10 single point, with a search for lower electronic states, 10 runs (96 to 201 atoms): 3,183 to 8,412 s each on 16 vCPUs (AMD EPYC, Intel Xeon).", "anneals by molecular dynamics, and relaxations with a learned potential, and not DFT, 5 runs (117 to 201 atoms): 125 to 184 s each on one shared H100.", "r²SCAN+rVV10 start of a relaxation, with the learned potential PET-MAD choosing the steps, 25 runs (117 to 201 atoms): 164 to 542 s each on 16 vCPUs (AMD EPYC, Intel Xeon).", "r²SCAN+rVV10 relaxation of a molecule in the DFT code, with the learned potential PET-MAD choosing the steps, 2 runs (2 to 22 atoms): 13 to 45 s each on 8 vCPUs (AMD EPYC).", "r²SCAN+rVV10 single point of a molecule in the DFT code, with a search for lower electronic states, 2 runs (2 to 22 atoms): 14 to 36 s each on 8 vCPUs (AMD EPYC).", "search for a layer's weakest molecule with the learned potential PET-MAD and D3(BJ) (138 atoms): 68 s on 16 vCPUs (AMD EPYC).", "rev-vdW-DF2 single point, with a search for lower electronic states, 5 runs (96 to 159 atoms): 367 to 520 s each on 16 vCPUs (AMD EPYC, Intel Xeon).", "optB88-vdW single point, with a search for lower electronic states, 5 runs (96 to 159 atoms): 244 to 778 s each on 16 vCPUs (AMD EPYC, Intel Xeon).", "RPBE single point, with a search for lower electronic states, 5 runs (96 to 159 atoms): 339 to 671 s each on 16 vCPUs (AMD EPYC, Intel Xeon).", "rev-vdW-DF2 single point of a molecule in the DFT code, with a search for lower electronic states, 2 runs (2 to 22 atoms): 14 to 46 s each on 8 vCPUs (AMD EPYC).", "optB88-vdW single point of a molecule in the DFT code, with a search for lower electronic states, 2 runs (2 to 22 atoms): 14 to 47 s each on 8 vCPUs (AMD EPYC).", "RPBE single point of a molecule in the DFT code, with a search for lower electronic states, 2 runs (2 to 22 atoms): 7 to 24 s each on 8 vCPUs (AMD EPYC).", "r²SCAN+rVV10 single point, with a search for lower electronic states, 3 runs (96 to 138 atoms): 805 to 6,796 s each on 32 vCPUs (AMD EPYC, Intel Xeon)."]}